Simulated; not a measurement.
{"formula": "Ca2AgBiS4", "space_group": "Fmm2", "property": "point defect", "of": {"defect": "Bi on Ca's site"}, "method": {"name": "HSE06 supercell at one k-point, with the atoms held where r²SCAN left them after a search in PBEsol, and corrected for its size", "program": "VASP 6.6.1, with our DFT code for the band gap and the permittivities, and pydefect 0.10.1 for the correction"}, "notes": ["Charges from +3 to −1 were calculated, in a supercell of 48 atoms whose images lie 10.6 Å apart. There, at one mean-value k-point, away from Γ, VASP relaxed 19 defect structures with PBEsol, and then, with r²SCAN, the best at each charge that the defect held. A relaxation stops, often at its first step in the second functional, once it is predicted to gain under 4 meV more in the first or 8 meV in the second, and that gain is counted. One that runs out of steps may have up to 50 meV left. The size correction (after Kumagai and Oba) uses a static permittivity of 26 to 71 by axis.", "Only the nearest neighbours are listed, so longer bonds may be left out.", "A shallow level's depth isn't the hybrid's own, since the model takes its mass and permittivity from the study in r²SCAN.", "The remaining notes are on the crystal's structure and ground state.", "The ground state's two gaps alone don't show whether spin–orbit coupling has inverted the bands.", "r²SCAN puts Cu's and Ag's filled d levels too high, so such a compound's gap is typically 0.6 to 1.1 eV too narrow, and can close.", "With spin–orbit coupling a gap in r²SCAN is usually too narrow, unless the bands are inverted, so it needn't be nearer the real one than the gap without."], "structure": {"cell": {"a": 8.003, "b": 11.466, "c": 8.03}, "sites": [["Ag", "4a", 0, 0, 0], ["Ca", "8b", 0.25, 0.25, 0.2178], ["Bi", "4a", 0, 0, 0.4846], ["S", "8c", 0, 0.2459, 0.4687], ["S", "8d", 0.2394, 0, 0.7117]], "relaxed_in": "r²SCAN", "starting_structure": "a calculated one from the Alexandria database"}, "values": {"host_band_gap_eV": 1.31, "stable_charges": [1, 0], "transition_levels": [{"charges": "+1/0", "above_valence_band_eV": 1.31, "below_conduction_band_eV": 0.0, "kind": "shallow donor"}]}, "ground_state": {"method": "r²SCAN", "program": "our DFT code", "energy_above_hull_meV_per_atom": 13, "magnetic_order": "none"}, "notes_on_the_results": {"notes": ["VASP then ran HSE06 on two of the defect's structures and on the perfect cell, with the atoms held. Those are the states that were stable in r²SCAN or might become so, and the hybrid hasn't tested any other charge. The valence-band top is the perfect cell's highest level, moved by r²SCAN's step from its k-point to the true top, and the gap of 1.3 eV is HSE06's by our DFT code. These values leave out spin–orbit coupling, which narrows the ground state's gap by 0.68 eV.", "As the Fermi level rises through the gap, the defect's charge goes from +1 to 0. (+1/0) is shallow: no deeper state of its electron was found, and a hydrogen-like model with a calculated band mass of 0.25 free-electron masses binds it by under 0.01 eV. No negative state was found to be stable in the gap.", "Counting from the valence-band top, the study from r²SCAN's energies, in the same gap, has (+1/0) shallow, under 0.01 eV from the conduction-band bottom by a hydrogen-like model.", "At a charge of +1, it has 6 S at 2.77 to 2.86 Å, where Ca had 6 S at 2.83 to 2.87 Å."], "on_the_method": {"known_error": "This sort of defect wasn't checked systematically, but donors' levels deeper than 0.1 eV were 0.3 eV from measured ones on average, and anion vacancies' 0.5 eV."}}, "run_times": {"this_property": ["Our DFT code, r²SCAN single point (8 atoms, 4×4×4 k-mesh): 14 s on 4 vCPUs (AMD EPYC).", "Our DFT code, HSE06 single point with band energies (8 atoms, 75 k-points, bands at 7 k-points): 79 s on 16 vCPUs (AMD EPYC).", "Our DFT code, HSE06 single point (8 atoms, 75 k-points): 37 s on 16 vCPUs (AMD EPYC).", "Our DFT code, r²SCAN single point with band energies (8 atoms, 5×5×5 k-mesh, bands at 4 k-points): 10 s on 4 vCPUs (AMD EPYC).", "Our DFT code, r²SCAN DFPT Γ-point phonons, permittivity and Born charges with their ground state (8 atoms, 128 k-points, 9×9×9 k-mesh for the density and further k-points of its own for the field's response): 2.1 min on 16 vCPUs (AMD EPYC).", "Our DFT code, r²SCAN DFPT Γ-point phonons with their ground state (8 atoms, 432 k-points): 50 s on 16 vCPUs (AMD EPYC).", "pydefect, finite-size charge corrections, 22 runs: 2 to 3 s each on 4 vCPUs, summing to 51 s.", "Its runs, timed or not, include those on the perfect crystal, and the semilocal search for the defect's structures."]}}